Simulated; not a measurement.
{"formula": "La4Sn2O", "space_group": "P2_1/m", "property": "magnetic ground state among collinear orders", "method": {"name": "r²SCAN", "program": "dft", "known_error": "On metals with no moment on V to Ni or in an f shell in our tests, it told rightly whether a magnet has a net moment or is an antiferromagnet in 4 of 7, gave moments to 7 of 18 that have no magnetic order, and made weak magnets' moments several times too large. Its competing phases and elements may have used any of our builds. Put on one zero, their energies agreed within 0.13 meV per atom in nine of ten, but about one magnetic run in fifty ended in another state."}, "notes": ["The moments are spins alone, and a site's is that within a sphere whose radius is about 0.4 of its atom's shortest bond.", "A label such as La1 counts that element's sites, in the structure's order.", "The values with spin–orbit coupling rest on a further run, with no atom moved and the spins started along c. All the others leave it out.", "The polarisation is averaged over about 0.1 eV.", "r²SCAN can give a metal moments that are too large, or that the real one lacks, and can choose the wrong order."], "caution": "Some of these results are doubtful; see the notes after them.", "values": {"magnetic_order": "ferromagnetic", "kind_of_order_is_decided_in_this_method": false, "net_moment_μB_per_formula_unit": 1.89, "magnetisation_T": 0.1, "site_moments_μB": {"La1": 0.06, "La2": 0.08, "La3": 0.12, "Sn1": -0.09, "Sn2": -0.05}, "spin_polarisation_at_fermi_level_percent": 47, "with_spin_orbit": {"net_spin_moment_μB_per_formula_unit": 1.83}, "without_it_on_the_same_k_points": {"net_spin_moment_μB_per_formula_unit": 1.83}, "list_of_orders": [{"order": "parallel spins", "energy_meV_per_magnetic_atom": 0}, {"order": "no moments", "energy_meV_per_magnetic_atom": 36}]}, "structure": {"cell": {"a": 6.634, "b": 6.995, "c": 9.689, "beta": 107.99}, "sites": [["La", "2e", 0.1915, 0.25, 0.0412], ["La", "2e", 0.7389, 0.25, 0.6507], ["La", "4f", 0.2621, 0.516, 0.7147], ["Sn", "2e", 0.2444, 0.25, 0.4013], ["Sn", "2e", 0.6683, 0.25, 0.9636], ["O", "2e", 0.0999, 0.25, 0.7786]], "relaxed_in": "r²SCAN", "starting_structure": "a calculated one from the Alexandria database"}, "ground_state": {"method": "r²SCAN", "program": "dft", "energy_above_hull_meV_per_atom": 46}, "notes_on_the_results": {"notes": ["A rougher run with slight opposed spins ended close enough in energy to parallel spins that those may not be the lowest, so the kind of order isn't decided.", "By their coarse meshes of k-points, the list's energies can be several meV off.", "Another structure of this formula, one from Alexandria in space group I4/mmm, lies 11 meV per atom below the crystal.", "This is the lowest state found from eight collinear starts. The list's distances and energies, per La, are from rougher runs with fewer k-points, on the structure relaxed from parallel spins. With the two compared states relaxed and with the full k-points, the best other state lies 24 meV per La higher. Most of the moment lies outside the spheres of the atoms that count as magnetic, so these energies aren't couplings between those atoms' spins. One rougher run, whose opposed spins are slight within the atomic spheres, ended 8.8 meV per La above parallel spins, and isn't counted among the other states. So parallel spins may lead by less or not at all.", "It isn't a half-metal: the minority spin has a gap of 0.10 eV, but the Fermi level lies 0.27 eV above it."]}}